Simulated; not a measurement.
{"formula": "KBi4F13", "space_group": "I-4", "property": "point defect", "of": {"defect": "interstitial K"}, "method": {"name": "r²SCAN supercell at one k-point, searched from several starting structures in PBEsol, corrected for its size, and set against HSE06's band edges", "program": "VASP 6.6.1, with our DFT code for the band edges and the permittivity, and pydefect 0.10.1 for the correction"}, "notes": ["Charges from +1 to −3 were calculated, in a supercell of 72 atoms whose images lie 11.1 Å apart. There, at one mean-value k-point, away from Γ, VASP relaxed ten defect structures with PBEsol, and then, with r²SCAN, the best at each charge that the defect held. A relaxation stops, often at its first step in the second functional, once it is predicted to gain under 4 meV more in the first or 8 meV in the second, and that gain is counted. One that runs out of steps may have up to 50 meV left. The size correction (after Kumagai and Oba) uses a static permittivity of 19 to 31 by axis.", "The band edges are HSE06's, by our DFT code, 6.6 eV apart. Aligned by the mean electrostatic potential, HSE06's valence-band top lies 0.66 eV below r²SCAN's, and its conduction-band bottom 0.25 eV above r²SCAN's, whose gap is 5.69 eV with the supercell's settings. These values leave out spin–orbit coupling, which narrows the ground state's gap by 0.80 eV. Unless it is said below, a deep level stays put while those edges move, so its depth changes by that edge's shift.", "Only its likeliest places were calculated, so a lower one may have been missed. Only the nearest neighbours are listed, so longer bonds may be left out.", "The remaining notes are on the crystal's structure and ground state.", "Without spin–orbit coupling, the gap in r²SCAN of a compound of Pb, Bi or Po can be far wider than the real one, as it is in PbTe and Bi₂Te₃.", "With spin–orbit coupling a gap in r²SCAN is usually too narrow, so it needn't be nearer the real one than the gap without."], "caution": "Some of these results are doubtful; see the notes after them.", "structure": {"cell": {"a": 9.131, "c": 6.227}, "sites": [["K", "2a", 0, 0, 0], ["Bi", "8g", 0.0552, 0.2998, 0.5072], ["F", "2c", 0, 0.5, 0.25], ["F", "8g", 0.0636, 0.3579, 0.893], ["F", "8g", 0.0879, 0.8561, 0.6723], ["F", "8g", 0.118, 0.7664, 0.2759]], "relaxed_in": "r²SCAN", "starting_structure": "a guess, made by putting other elements into another crystal's structure, and relaxing or resizing it with learned potentials"}, "values": {"stable_charges": null, "transition_levels": null, "formation_energy_with_fermi_level_at_valence_band_top_eV": null, "formation_energy_with_fermi_level_in_mid_gap_eV": null}, "ground_state": {"method": "r²SCAN", "program": "our DFT code", "energy_above_hull_meV_per_atom": 0, "magnetic_order": "none"}, "notes_on_the_results": {"notes": ["The defect's levels aren't settled, since at a charge of −2 and −3 the whole cell rearranged. Started from the same rearrangement, the perfect supercell gains nothing that matters in PBEsol, so the rearrangement is the defect's own, and reaches too far for this cell.", "The study goes on without counting those runs of the defect, so none of the numbers below is settled. That leaves no calculated state at a charge of −2 and −3, though one there may be stable. It may lie far lower, so any formation energy below may be far too high, and any charge beyond those that were calculated is a guess. As the Fermi level rises through the gap, the defect's charge goes from +1 to 0, then −1. (+1/0) lies 4.95 eV above the valence-band top and 1.65 eV below the conduction-band bottom: its electron traps itself on a single Bi (one with 7 F neighbours). That comes from the closed shell's own orbital, counted from the band edge, which avoids the self-interaction that spreads such a carrier. This level moves with that edge, so HSE06's shift is no part of its depth. (0/−1) isn't settled: it comes out 5.88 eV above the valence-band top and 0.73 eV below the conduction-band bottom, but would move towards the trapped electron's level by as much as that one is too deep. The crossing (+1/−1) doesn't depend on that, and lies 5.41 eV above the valence-band top. A missing state could only deepen the donor level.", "At a charge of +1, it has 7 F at 2.43 to 2.93 Å and 1 K at 2.75 Å, and one K atom has moved 1.4 Å away from it. At a charge of −1, it has 7 F at 2.48 to 2.77 Å, and one Bi atom has moved 1.3 Å away from it. At a charge of 0 the defect has the trapped electron. 72% of its orbital is on one Bi, with 9% on one F nearby. The Bi's 7 bonds to F, of 2.17 to 2.56 Å, change by between −0.10 and +0.52 Å. The Bi moves 0.31 Å relative to those neighbours.", "Formation energy, not settled: 1.31 eV with the Fermi level in mid-gap (−2.00 eV at the valence-band top and 2.23 eV at the conduction-band bottom), under the conditions of growth that favour the defect most, with a chemical potential, counted from the element at 0 K, of −2.73 eV for K, in equilibrium with elemental Bi and solid KBiF₄ (structure by analogy). Under the conditions that favour it least, it costs 2.76 eV more. Where the energy is below zero, the defect would form until it had moved the Fermi level.", "At a charge of 0 the defect can capture a hole from the valence-band top, which frees 4.95 eV. Its luminescence isn't settled, since its levels aren't, so these numbers are only for information. The atoms then move, by 7.9 amu^½ Å in mass-weighted distance, and give 2.41 eV to phonons, so the emission peaks at 2.54 eV. Of that relaxation, 0.55 eV is the correction for the cell's size, mostly for the ions' polarisation beyond it. The motion and its forces are only those within the cell. By the forces that set off that motion, the phonons' mean energy is 30 meV, and so the Huang–Rhys factor is 80. That makes the band 0.63 eV wide at half its height in the cold, and 0.88 eV at 300 K. The two states' parabolas cross 0.67 eV up, which is the classical barrier to capture without light. Any error in HSE06's gap passes into these energies.", "At a charge of −1, −2 and −3 at least one starting structure didn't settle, or rearranged the whole cell, and is left out. At a charge of −1 the defect has more electrons than its kind usually holds. The extra electrons may be trapped on the host's atoms beside it, and no run shows whether they would be lower if trapped far away.", "These further numbers aren't settled. States at a charge of −2 and −3 aren't counted, since the whole cell rearranged. If they are counted, then by r²SCAN's own states, at +1, 0, −1, −2 and −3, without the trapped one, (+1/−3) lies 1.51 eV below the conduction-band bottom, and the uncounted state at a charge of −2 misses being stable by 0.61 eV."], "on_the_method": {"known_error": "This sort of defect wasn't checked systematically, but donors' levels deeper than 0.1 eV were 0.4 eV from measured ones on average, and anion vacancies' 0.6 eV; formation energies were 0.5 eV off for Schottky and Frenkel pairs, nearly all in halides, and a like calculation of neutral oxygen vacancies was 0.8 eV off."}}, "run_times": {"this_property": ["Our DFT code, HSE06 single point with band energies (18 atoms, 3×3×3 k-mesh, bands at 3 k-points): 64 s on 16 vCPUs (Intel Xeon).", "Our DFT code, r²SCAN single point with band energies (18 atoms, 5×5×5 k-mesh, bands at 4 k-points): 26 s on 4 vCPUs (Intel Xeon).", "Our DFT code, r²SCAN DFPT Γ-point phonons, permittivity and Born charges with their ground state (18 atoms, 32 k-points, further k-points of its own for the field's response): 33 s on 16 vCPUs (AMD EPYC).", "pydefect, finite-size charge corrections, 20 runs: 2 to 3 s each on 4 vCPUs, summing to 49 s.", "Its runs, timed or not, include those on the perfect crystal, and any on an element, but not those behind its hull of competing phases."]}}